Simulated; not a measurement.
{"formula": "YPdGe3", "space_group": "Cmmm", "property": "electric field gradients and quadrupole couplings", "method": {"name": "r²SCAN", "program": "our DFT code", "known_error": "In our tests on 74 crystals, 83 quadrupole couplings of various elements lay typically 10% from the measured ones, and within 25% four times in five, though small ones can be far off."}, "notes": ["The gradients are for atoms at rest. Vzz is the tensor's principal value of largest size. A coupling is the size of eQVzz/h, for the isotope's tabulated quadrupole moment Q (Stone, IAEA, INDC(NDS)-0833, 2021). A site's number counts its element's sites in the structure's order.", "The gradient at Pd is what is left of large parts that cancel. In our repeats of gradients over 0.3 × 10²¹ V/m² that passed our other checks, our DFT code's and VASP's sizes differed by over a quarter at 3 of 36 sites of Pd and 12 of 55 of Pt."], "caution": "Some of these results are doubtful; see the notes after them.", "values": {"sites": {"Y": {"Vzz_1e21_V_per_m2": 1.28, "asymmetry": 0.02}, "Pd": {"Vzz_1e21_V_per_m2": -5.08, "asymmetry": 0.21, "isotope": "105Pd", "quadrupole_coupling_size_MHz": 81.0, "highest_NQR_line_MHz": 24.1}, "Ge1": {"Vzz_1e21_V_per_m2": 8.94, "asymmetry": 0.6, "Vzz_axis": "along a", "isotope": "73Ge", "quadrupole_coupling_size_MHz": 42.4, "highest_NQR_line_MHz": 6.85}, "Ge2": {"Vzz_1e21_V_per_m2": 8.34, "asymmetry": 0.61, "Vzz_axis": "along c", "isotope": "73Ge", "quadrupole_coupling_size_MHz": 39.5, "highest_NQR_line_MHz": 6.38}, "Ge3": {"Vzz_1e21_V_per_m2": 9.4, "asymmetry": 0.5, "Vzz_axis": "along a", "isotope": "73Ge", "quadrupole_coupling_size_MHz": 44.6, "highest_NQR_line_MHz": 7.27}}}, "structure": {"cell": {"a": 4.216, "b": 22.321, "c": 4.161}, "sites": [["Y", "4i", 0, 0.1694, 0], ["Pd", "4j", 0, 0.3865, 0.5], ["Ge", "4i", 0, 0.4452, 0], ["Ge", "4j", 0, 0.0552, 0.5], ["Ge", "4j", 0, 0.2789, 0.5]], "relaxed_in": "r²SCAN", "starting_structure": "a guess, made by putting other elements into another crystal's structure, and relaxing or resizing it with learned potentials"}, "ground_state": {"method": "r²SCAN", "program": "our DFT code", "energy_above_hull_meV_per_atom": 59, "magnetic_order": "none"}, "notes_on_the_results": {"notes": ["By Löwdin's projections, Ge1's p orbital along the axis of Vzz holds 0.85 electrons, and the two across it 0.93 each on average; Ge2's p orbital along the axis of Vzz holds 0.85 electrons, and the two across it 0.93 each on average; Ge3's p orbital along the axis of Vzz holds 0.85 electrons, and the two across it 1.10 each on average. These counts move charge from anions to cations, so they compare only between sites with like neighbours, and to about 0.03 electron. In our tests such counts followed large changes of a gradient, but not always those of about 10%.", "At Y and Pd, a coarser mesh of k-points may change the gradient by up to a quarter, or by 0.04 × 10²¹ V/m² where it is small."]}, "run_times": {"this_property": ["Our DFT code, r²SCAN single point with electric field gradients, 2 runs (10 atoms): 15 s (900 k-points) and 23 s (2,160 k-points) on 16 vCPUs (AMD EPYC).", "Our DFT code, r²SCAN single point (10 atoms, 480 k-points): 35 s on 4 vCPUs (AMD EPYC).", "Together these used 12 vCPU-minutes."]}}